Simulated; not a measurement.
{"formula": "MgSiTeO6", "space_group": "P-31c", "property": "spin–orbit splittings at the band edges", "method": {"name": "r²SCAN with spin–orbit coupling", "program": "dft", "known_error": "In our tests on 11 semiconductors with no atom heavier than tellurium, r²SCAN's split-off energies were typically 5% under the measured ones (in Carrier and Wei, arXiv:cond-mat/0403409), while its gaps are usually too narrow, and its spin splittings have had only one test against measurement (Sakano et al., arXiv:1205.3005)."}, "notes": ["The bands, and so the gap, were made self-consistent with spin–orbit coupling, with no atom moved.", "The crystal has an inversion, which with time reversal keeps every level twofold, so no band's spins are split.", "Coordinates of k are in the reciprocal axes of the conventional cell.", "The remaining notes are on the crystal's structure and ground state.", "The gap in r²SCAN is typically 20 to 30% too narrow, by our tests."], "values": {"r²SCAN_gap_without_the_coupling_eV": 4.03, "r²SCAN_gap_with_the_coupling_eV": 4.03, "valence_top_at": "near k = (0.67, −0.33, 0.42)", "conduction_bottom_at": "Γ", "valence_spin_splitting_meV": 0, "valence_spin_splitting_coefficient_α_eV_Å": 0, "conduction_spin_splitting_meV": 0, "conduction_spin_splitting_coefficient_α_eV_Å": 0}, "structure": {"cell": {"a": 4.851, "c": 9.052}, "sites": [["Mg", "2b", 0, 0, 0], ["Si", "2c", "1/3", "2/3", 0.25], ["Te", "2d", "2/3", "1/3", 0.25], ["O", "12i", 0.0199, 0.3707, 0.1381]], "relaxed_in": "r²SCAN", "starting_structure": "a calculated one from the Alexandria database"}, "ground_state": {"method": "r²SCAN", "program": "dft", "energy_above_hull_meV_per_atom": 49, "magnetic_order": "none"}, "notes_on_the_results": {"notes": ["Without the coupling, neither edge is a threefold level that lies clear of the other bands, so no split-off energy is given."]}, "run_times": {"this_property": ["r²SCAN+SOC single point with band energies (18 atoms, 75 k-points, with a search for the band edges over many further k-points): 9 s on 16 vCPUs (AMD EPYC)."]}}